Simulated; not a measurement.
{"formula": "Nb2Ru3Sn2", "space_group": "R3m", "property": "relaxed structure and formation energy", "method": {"name": "r²SCAN", "program": "dft", "known_error": "On alloys and other crystals with few anions or none in our tests, it missed measured formation enthalpies by 0.05 eV per atom and volumes by 1.5% on average. Its competing phases and elements may have used one too. Put on one zero, their energies agreed within 0.13 meV per atom in nine of ten, but about one magnetic run in fifty ended in another state."}, "notes": ["A learned potential took the relaxation's first steps, and DFT finished it. No distortion of lower symmetry was looked for, except any that an order of spins or orbitals brings, so the crystal may be unstable against one.", "The values with spin–orbit coupling rest on a further run, with no atom moved. All the others leave it out.", "The hull is built from a list of measured and predicted phases of these elements, in the same method. Most of those were relaxed by a learned potential and then loosely by DFT, which in a few left the potential's cell as it was.", "In our tests the cohesive energies of 22 transition metals missed by 0.4 eV per atom on average, and a compound carries its elements' errors in proportion.", "A label such as Nb1 counts that element's sites, in the structure's order.", "The formation energy is relative to bcc Nb, hcp Ru and grey Sn.", "Our list of phases has no other structure of this formula, so none was compared.", "In an intermetallic compound, boride, carbide or silicide of a transition metal, the gap in r²SCAN can be too wide as well as too narrow."], "caution": "Some of these results are doubtful; see the notes after them.", "structure": {"cell": {"a": 4.44, "c": 21.544}, "sites": [["Nb", "3a", 0, 0, 0], ["Nb", "3a", 0, 0, 0.4931], ["Ru", "3a", 0, 0, 0.1235], ["Ru", "3a", 0, 0, 0.6191], ["Ru", "3a", 0, 0, 0.8717], ["Sn", "3a", 0, 0, 0.2535], ["Sn", "3a", 0, 0, 0.7425]], "relaxed_in": "r²SCAN", "before_relaxation": {"source": "a calculated one from the Open Quantum Materials Database", "space_group": "R3m", "cell": {"a": 4.466, "c": 21.684}, "sites": [["Nb", "3a", 0, 0, 0], ["Nb", "3a", 0, 0, 0.4929], ["Ru", "3a", 0, 0, 0.1234], ["Ru", "3a", 0, 0, 0.6191], ["Ru", "3a", 0, 0, 0.8718], ["Sn", "3a", 0, 0, 0.2536], ["Sn", "3a", 0, 0, 0.7423]]}}, "values": {"formation_energy_eV_per_atom": -0.383, "energy_above_hull_meV_per_atom": 0, "cohesive_energy_eV_per_atom": 5.85, "band_gap_eV": 0.27, "gap_is_direct": false, "least_direct_gap_eV": 0.92, "density_g_per_cm3": 9.84, "volume_Å3_per_atom": 17.51, "magnetic_order": "none", "formation_energy_with_spin_orbit_eV_per_atom": -0.381, "band_gap_with_spin_orbit_eV": 0.27, "least_direct_gap_with_spin_orbit_eV": 0.88, "dimensions_of_bonding": 3, "is_polar": true, "nearest_neighbours_Å": {"Nb–Ru": 2.66, "Ru–Sn": 2.66}, "neighbours": {"Nb1": "5 Ru (1 at 2.66 and 4 at 2.76 Å) and 6 Sn (3 at 3.04 and 3 at 3.09 Å)", "Nb2": "7 Ru (3 at 2.68, 1 at 2.72 and 3 at 2.74 Å) and 6 Sn (3 at 3.14 and 3 at 3.26 Å)", "Ru1": "4 Nb (1 at 2.66 and 3 at 2.68 Å), 4 Sn (3 at 2.76 and 1 at 2.80 Å) and 3 Ru at 3.11 Å", "Ru2": "4 Sn at 2.66 Å, 4 Nb (1 at 2.72 and 3 at 2.76 Å) and 3 Ru at 3.10 Å", "Ru3": "4 Nb (3 at 2.74 and 1 at 2.76 Å), 4 Sn (3 at 2.77 and 1 at 2.78 Å) and 6 Ru (3 at 3.10 and 3 at 3.11 Å)", "Sn1": "7 Ru (3 at 2.66, 3 at 2.77 and 1 at 2.80 Å) and 6 Nb (3 at 3.09 and 3 at 3.26 Å)", "Sn2": "5 Ru (1 at 2.66, 3 at 2.76 and 1 at 2.78 Å) and 6 Nb (3 at 3.04 and 3 at 3.14 Å)"}, "lowest_mixture_of_other_formulas": [{"formula": "Ru2NbSn", "space_group": "I4/mmm", "share_of_atoms": 0.847, "formation_energy_eV_per_atom": -0.314, "structure_is_from": "OQMD"}, {"formula": "Nb6Sn5", "space_group": "Immm", "share_of_atoms": 0.136, "formation_energy_eV_per_atom": -0.183, "structure_is_from": "the Materials Project"}, {"formula": "Ru3Sn7", "space_group": "Im-3m", "share_of_atoms": 0.018, "formation_energy_eV_per_atom": -0.166, "structure_is_from": "the Materials Project"}], "energy_above_that_mixture_meV_per_atom": -89}, "notes_on_the_results": {"notes": ["With a gap as narrow as this crystal's, r²SCAN can put the wrong valley lowest, as it does in Ge.", "The relaxed crystal is itself among the listed phases, one from OQMD.", "No moments survive from a start with parallel spins.", "The band gap is indirect, from Γ to the zone-boundary point k = (0, 0.5, 1). The least direct gap lies at the zone-boundary point k = (0, 0.5, 1). Here k is in the reciprocal axes of the conventional cell."]}, "run_times": {"relaxation_and_ground_state": ["The learned potential PET-MAD, first guess at the structure, which DFT may not use (7 atoms): 22 s on 4 vCPUs (AMD EPYC).", "r²SCAN single point, 4 runs (7 atoms): from 8 s (108 k-points) to 13 s (338 k-points) on 4 vCPUs (AMD EPYC), summing to 47 s.", "r²SCAN relaxation (7 atoms, 196 k-points, 7 steps): 21 s on 4 vCPUs (AMD EPYC).", "r²SCAN single point with band energies, 3 runs (7 atoms, 196 k-points): from 8 s (bands at 8 k-points) to 19 s (bands at 99 k-points) on 4 vCPUs (AMD EPYC), summing to 37 s.", "r²SCAN+SOC single point with band energies (7 atoms, 108 k-points, bands at 10 k-points): 23 s on 4 vCPUs (AMD EPYC).", "Together these used 10 vCPU-minutes."]}}